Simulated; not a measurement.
{"material": "amorphous Si₈₂Mg₁₈ oxide", "family": "silicate glasses and oxynitrides", "design": {"base": "Si", "second": "Mg", "second_percent": 18, "third": null, "third_percent": 0, "fourth": null, "fourth_percent": 0, "nitrogen": 0}, "nominal_atomic_percent": {"Mg": 6.38, "O": 64.54, "Si": 29.08}, "method": "One cell of this glass, which learned potentials quenched from the melt and DFT then relaxed. One cell's values scatter about the glass's. Springs kept the hot anions from pairing. So fast a quench leaves more disorder than a real glass has, and the composition may really crystallise or unmix. VASP then calculated the cells in r²SCAN+rVV10 at one k-point, without spin. A learned potential proposes how the ions follow a strain or a field, and directions in which it slides are pinned. That can leave one cell's modulus a fifth too high. The moduli are Voigt's averages, an upper bound. Neighbours are counted within 1.32 times the cation's usual distance to its three nearest anions, and their means are over the cations. The mean bond length averages each kind of bond's median. The formation energy is from the elements' crystals and molecules, with no correction. The electrons' responses are plain r²SCAN's. The spectrum is of independent electrons on a finer mesh, with the empty bands raised by HSE06's shift. Tauc's line is fitted where α is 30,000 to 200,000 per cm, and no gap is given where it ends well below the cells' lowest transitions. The index is at 633 nm, from ε∞ in a finite field, with that spectrum's dispersion.", "check_against_measurements": {"summary": "Against measurements on dense films and bulk glasses of oxides and oxynitrides, this method's mean error, and its root-mean-square error in a change, were: density 1% low and 5% (45 cases); Young's modulus 18% low and 21% (29 cases); index 1% high and 3% (34 cases); dielectric constant κ 3% low and 37% (76 cases); Tauc gap 13% low and 23% (31 cases, and 1 with no value). Over amorphous materials of all sorts, they were 1% high and 2% for 50 bond lengths, and 1% high and 13% for 53 coordination numbers. No formation energy or thermal conductivity was compared.", "properties": {"density": {"bar": "met", "least_change_taken_as_resolved": "12%"}, "Young's modulus": {"bar": "missed, with an error in a change of 21% (23% among films), against a bar of 11% and 64% for predicting no change", "least_change_taken_as_resolved": "26%"}, "refractive index": {"bar": "missed, with an error in a change of 4.1% among films, against a bar of 3.5% and 19% for predicting no change", "least_change_taken_as_resolved": "7%"}, "dielectric constant κ": {"bar": "missed, with an error in a change of 37% (45% among films), against a bar of 15% and 90% for predicting no change", "least_change_taken_as_resolved": "57%"}, "Tauc gap": {"bar": "missed, with an error in a change of 23%, against a bar of 9% and 39% for predicting no change", "least_change_taken_as_resolved": "26%"}, "mean bond length": {"bar": "missed, with an error in a change of 2.7% among films, against a bar of 2% and 22% for predicting no change", "least_change_taken_as_resolved": "4%"}, "mean coordination number": {"bar": "missed, with an error in a change of 13% (15% among films), against a bar of 10% and 69% for predicting no change", "least_change_taken_as_resolved": "17%"}}}, "atoms_in_the_cell": {"Mg": 7, "O": 65, "Si": 29}, "density_g_per_cm3": 2.371, "youngs_modulus_gpa": 81.523, "mean_coordination": 4.083, "mean_bond_length_angstrom": 1.706, "formation_energy_ev_per_atom": -2.953, "static_dielectric_constant": 4.479, "refractive_index": 1.501, "tauc_gap_ev": 6.641, "bulk_modulus_gpa": 49.265, "shear_modulus_gpa": 33.296, "electronic_dielectric_constant": 2.227, "hse06_gap_between_levels_at_gamma_ev": 5.882, "failures": [], "structure_from_the_learned_potential": {"cubic_cell_side_angstrom": 11.243, "positions_angstrom": {"Mg": [[9.687, 1.859, 10.301], [4.599, 6.877, 2.221], [5.191, 3.937, 1.375], [2.057, 7.459, 11.001], [7.054, 0.918, 0.263], [1.353, 6.202, 2.236], [4.55, 2.031, 10.443]], "O": [[4.708, 0.22, 3.023], [3.152, 5.406, 2.987], [2.638, 10.141, 2.272], [9.381, 8.067, 1.401], [10.316, 9.003, 7.931], [10.214, 0.461, 7.494], [2.975, 8.816, 7.94], [0.16, 2.435, 6.174], [9.982, 7.443, 10.136], [1.817, 11.201, 8.558], [7.596, 8.259, 10.582], [3.32, 1.304, 0.972], [2.918, 9.652, 5.501], [7.089, 1.208, 7.613], [5.227, 8.875, 9.735], [4.426, 4.325, 5.069], [5.149, 8.667, 6.495], [0.367, 10.146, 5.919], [3.452, 1.936, 8.939], [2.021, 4.106, 6.862], [8.342, 3.946, 2.319], [2.283, 4.488, 9.384], [1.16, 0.556, 11.069], [6.886, 7.514, 8.092], [7.628, 1.455, 5.009], [1.225, 8.076, 1.381], [4.159, 2.955, 2.886], [1.141, 8.684, 3.845], [7.38, 8.077, 5.429], [4.913, 10.074, 0.897], [8.975, 10.046, 5.995], [1.909, 5.643, 0.424], [6.58, 3.472, 6.286], [10.093, 1.729, 1.378], [5.649, 2.016, 1.13], [1.488, 3.107, 0.329], [7.822, 1.294, 2.37], [2.076, 3.286, 4.45], [9.014, 2.766, 6.842], [8.298, 5.924, 0.449], [10.696, 2.576, 8.884], [8.213, 6.451, 3.059], [7.762, 10.316, 3.804], [10.844, 6.286, 2.886], [8.408, 0.442, 9.992], [1.105, 1.453, 2.38], [5.916, 0.732, 9.938], [2.569, 1.534, 6.455], [6.1, 5.481, 1.92], [1.048, 7.477, 9.02], [8.144, 2.635, 0.095], [9.573, 8.406, 4.017], [4.554, 4.286, 7.713], [0.266, 9.656, 10.131], [1.267, 7.708, 6.301], [9.918, 0.754, 3.763], [5.919, 6.064, 6.202], [3.988, 3.869, 11.185], [11.238, 10.407, 2.138], [4.696, 8.597, 3.101], [4.193, 11.035, 7.399], [7.17, 10.008, 8.501], [3.031, 6.289, 7.737], [2.806, 9.653, 10.55], [3.947, 7.628, 0.426]], "Si": [[7.569, 2.214, 6.454], [3.0, 4.684, 7.977], [6.336, 7.577, 6.551], [10.303, 10.249, 6.862], [1.734, 1.63, 0.886], [9.624, 7.269, 2.854], [3.037, 0.87, 7.872], [1.7, 2.81, 5.977], [4.258, 9.957, 2.442], [8.27, 0.612, 3.817], [7.151, 0.324, 8.967], [10.388, 2.1, 7.412], [8.383, 9.156, 4.796], [6.753, 8.648, 9.244], [3.878, 9.573, 6.815], [10.931, 8.413, 9.284], [2.441, 4.304, 10.97], [7.727, 5.438, 1.921], [4.469, 1.527, 2.124], [1.234, 9.333, 2.354], [8.631, 2.537, 1.595], [1.573, 10.616, 10.034], [4.293, 9.065, 11.023], [8.81, 7.427, 0.033], [10.899, 0.717, 2.468], [2.054, 7.531, 7.701], [1.415, 9.055, 5.372], [5.396, 4.545, 6.342], [3.383, 4.068, 3.883]]}}, "structure_relaxed_by_dft": {"cubic_cell_side_angstrom": 11.234, "positions_angstrom": {"Mg": [[9.682, 1.887, 10.278], [4.582, 6.869, 2.218], [5.195, 3.933, 1.361], [2.055, 7.449, 10.99], [7.065, 0.918, 0.256], [1.347, 6.192, 2.225], [4.55, 2.02, 10.438]], "O": [[4.707, 0.216, 3.032], [3.144, 5.401, 2.979], [2.633, 10.141, 2.262], [9.355, 8.085, 1.416], [10.303, 8.995, 7.926], [10.202, 0.461, 7.507], [2.98, 8.799, 7.939], [0.163, 2.401, 6.151], [9.979, 7.442, 10.146], [1.811, 11.189, 8.538], [7.591, 8.27, 10.579], [3.326, 1.299, 0.974], [2.916, 9.655, 5.507], [7.076, 1.216, 7.606], [5.224, 8.876, 9.72], [4.415, 4.316, 5.063], [5.149, 8.658, 6.491], [0.359, 10.138, 5.915], [3.442, 1.932, 8.942], [2.013, 4.087, 6.85], [8.332, 3.954, 2.326], [2.266, 4.47, 9.373], [1.162, 0.558, 11.062], [6.886, 7.505, 8.09], [7.619, 1.447, 5.006], [1.226, 8.066, 1.374], [4.16, 2.955, 2.88], [1.143, 8.687, 3.84], [7.38, 8.063, 5.43], [4.914, 10.06, 0.902], [8.959, 10.052, 5.99], [1.907, 5.64, 0.419], [6.579, 3.474, 6.27], [10.089, 1.737, 1.387], [5.652, 2.012, 1.123], [1.492, 3.103, 0.343], [7.818, 1.296, 2.367], [2.069, 3.279, 4.433], [9.011, 2.76, 6.835], [8.287, 5.934, 0.462], [10.715, 2.587, 8.868], [8.197, 6.461, 3.07], [7.745, 10.299, 3.794], [10.827, 6.278, 2.871], [8.411, 0.461, 9.975], [1.109, 1.447, 2.39], [5.91, 0.718, 9.935], [2.588, 1.528, 6.439], [6.087, 5.482, 1.921], [1.047, 7.471, 9.014], [8.141, 2.646, 0.095], [9.576, 8.406, 4.027], [4.545, 4.268, 7.706], [0.27, 9.649, 10.123], [1.273, 7.7, 6.292], [9.908, 0.744, 3.765], [5.902, 6.058, 6.201], [3.985, 3.863, 11.169], [11.226, 10.399, 2.123], [4.681, 8.582, 3.108], [4.201, 11.025, 7.408], [7.177, 10.002, 8.49], [3.023, 6.269, 7.73], [2.809, 9.655, 10.538], [3.943, 7.621, 0.419]], "Si": [[7.564, 2.214, 6.444], [2.988, 4.663, 7.97], [6.334, 7.566, 6.55], [10.288, 10.244, 6.861], [1.738, 1.623, 0.894], [9.613, 7.273, 2.86], [3.038, 0.868, 7.865], [1.7, 2.791, 5.957], [4.253, 9.946, 2.446], [8.258, 0.604, 3.812], [7.147, 0.326, 8.955], [10.389, 2.096, 7.402], [8.375, 9.149, 4.796], [6.751, 8.645, 9.235], [3.881, 9.566, 6.818], [10.92, 8.406, 9.278], [2.437, 4.298, 10.96], [7.714, 5.446, 1.933], [4.475, 1.522, 2.126], [1.231, 9.327, 2.346], [8.626, 2.546, 1.598], [1.575, 10.612, 10.023], [4.292, 9.06, 11.009], [8.801, 7.436, 0.044], [10.89, 0.715, 2.469], [2.054, 7.516, 7.695], [1.414, 9.053, 5.368], [5.386, 4.537, 6.335], [3.378, 4.062, 3.872]]}}, "run_times": ["melt and quench on the learned potential PET-MAD-S 1.6 (with VASP's single points, to correct its pressure), 6 runs (99 to 101 atoms): 4,649 to 6,732 s each on 4 vCPUs (AMD EPYC).", "r²SCAN+rVV10 relaxation in VASP, 6 runs (99 to 101 atoms): 241 to 576 s each on 16 vCPUs (AMD EPYC, Intel Xeon).", "r²SCAN response to a field in VASP, 4 runs (99 to 101 atoms): 659 to 1,936 s each on 16 vCPUs (AMD EPYC, Intel Xeon).", "r²SCAN response to a field in VASP (again, by damped steps, as the Born charges had missed their sum rule), 3 runs (99 to 101 atoms): 1,239 to 2,144 s each on 16 vCPUs (AMD EPYC).", "r²SCAN+rVV10 force constants in VASP, 4 runs (99 to 101 atoms): 492 to 741 s each on 16 vCPUs (AMD EPYC).", "r²SCAN+rVV10 elastic constants in VASP, 6 runs (99 to 101 atoms): 661 to 1,291 s each on 16 vCPUs (AMD EPYC, Intel Xeon).", "HSE06 levels in VASP, 4 runs (99 to 101 atoms): 116 to 152 s each on 16 vCPUs (AMD EPYC).", "r²SCAN optical spectrum in VASP, 4 runs (99 to 101 atoms): 326 to 688 s each on 16 vCPUs (AMD EPYC, Intel Xeon)."]}